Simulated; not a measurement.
{"formula": "Ca3In2(SeO3)6", "space_group": "R-3c", "property": "spin–orbit splittings at the band edges", "method": {"name": "r²SCAN with spin–orbit coupling", "program": "dft", "known_error": "In our tests on 11 semiconductors with no atom heavier than tellurium, r²SCAN's split-off energies were typically 5% under the measured ones (in Carrier and Wei, arXiv:cond-mat/0403409), while its gaps are usually too narrow, and its spin splittings have had only one test against measurement (Sakano et al., arXiv:1205.3005)."}, "notes": ["The bands, and so the gap, were made self-consistent with spin–orbit coupling, with no atom moved.", "The crystal has an inversion, which with time reversal keeps every level twofold, so no band's spins are split.", "Coordinates of k are in the reciprocal axes of the conventional cell.", "The remaining notes are on the crystal's structure and ground state.", "The gap in r²SCAN is typically 20 to 30% too narrow, by our tests."], "values": {"r²SCAN_gap_without_the_coupling_eV": 4.29, "r²SCAN_gap_with_the_coupling_eV": 4.29, "valence_top_at": "near k = (0.25, 0.33, 0.17)", "conduction_bottom_at": "zone-boundary point k = (0, 0, 1.5)", "valence_spin_splitting_meV": 0, "valence_spin_splitting_coefficient_α_eV_Å": 0, "conduction_spin_splitting_meV": 0, "conduction_spin_splitting_coefficient_α_eV_Å": 0}, "structure": {"cell": {"a": 8.615, "c": 40.821}, "sites": [["Ca", "18e", 0.4118, 0, 0.25], ["In", "6a", 0, 0, 0.25], ["In", "6b", 0, 0, 0], ["Se", "36f", 0.016, 0.3031, 0.8019], ["O", "36f", 0.0664, 0.2351, 0.3931], ["O", "36f", 0.0747, 0.2233, 0.0324], ["O", "36f", 0.1018, 0.2302, 0.2175]], "relaxed_in": "r²SCAN", "starting_structure": "a guess, made by putting other elements into another crystal's structure, and relaxing or resizing it with learned potentials"}, "ground_state": {"method": "r²SCAN", "program": "dft", "energy_above_hull_meV_per_atom": 0, "magnetic_order": "none"}, "notes_on_the_results": {"notes": ["Without the coupling, neither edge is a threefold level that lies clear of the other bands, so no split-off energy is given."]}, "run_times": {"this_property": ["r²SCAN+SOC single point with band energies (58 atoms, 16 k-points, with a search for the band edges over many further k-points): 37 s on 16 vCPUs (AMD EPYC)."]}}